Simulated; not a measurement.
{"film": "amorphous In–Zn oxide (In:Zn = 1:3)", "defect": "one added H", "method": "Plane-wave PAW DFT in VASP 6.6.1, with the potentials In_d, Ga_d_GW, Zn, O and H, at 450 eV, in a periodic amorphous cell of about 72 metal atoms, made self-consistent at the one k-point (¼, ¼, ¼). Each run begins with a rough one in PBEsol, which in a charged cell gives a BRMIX warning, as it starts from neutral atoms. Every run is a single point at a structure that r²SCAN relaxed in our DFT code, in a cell that a learned potential had quenched. A defect's structure is a minimum from a search about one site. It needn't be the lowest there, nor its charge the stable one. The cell has one defect for about 100 O, and a uniform background cancels any charge. Its O are matched to the perfect film's by the least movement, which also names any vacant site, and a distance from the defect is from the nearest of that site and its H. r²SCAN and LAK are meta-GGAs, and HSE06 is a screened hybrid. A shift is a core electron's binding energy, as XPS sees it, less its element's mean in the perfect cell. An initial-state shift has no hole, and is that of the depth of r²SCAN's 1s level, for the metals too. A shift with the hole comes from the cost in total energy of taking an electron from one atom's O 1s, In 3d, Ga 2p or Zn 2p shell and out of the cell, while the valence electrons relax, without spin, and the atoms and the other core electrons are held. That cost less the 1s level's depth is set against its mean over eight O, or two atoms of that metal, drawn at random from the perfect cell, and the difference is added to the initial-state shift. A defect's cell is aligned with the perfect one on the levels of the half of the atoms that lie furthest from the defect. The atoms described are any hydroxyl's O, the nearest metal to any H on metal and, where electrons are trapped, the nearby metal or pair of metals whose spheres gain most s electrons in r²SCAN. Beside an H, those must also match the metals that hold the electrons in our DFT code. If that leaves no O or no metal, the most changed one is added, which is that within 4 Å whose 1s level the defect moves most, up or down. In, Ga and Zn count as bonded to O within 2.65, 2.35 and 2.5 Å, and to H within 2.45, 2.2 and 2.25, and H to O within 1.3.", "film's_making": "The film is modelled by 7 cubic, periodic and stoichiometric cells of 153 atoms, with no surface and no hydrogen of their own. A learned potential cooled each from a melt, at 30 K/ps from 1,900 to 700 K, at no pressure. Most compositions were cooled more slowly, but those like this one then tend to crystallise. 3 more of this film's cells were dropped for beginning to crystallise. r²SCAN relaxed the cells to zero pressure, though a cube keeps a shear stress of about 1 GPa, and aged them: it put a vacancy (neutral, and +2) or a proton at each O, or a hydride beside each metal atom, relaxed, undid that and relaxed again, and kept any form that was over 0.04 eV lower with no O–O or metal–metal bond. A wider search can still find lower ones. A sputtered or ALD film isn't made so, and its structure may differ.", "known_errors": "An initial-state shift can have the wrong sign beside a defect: in our first 450 or so defects, r²SCAN's hole added 0.4 to 1.0 eV at a hydroxyl, and took 0.3 to 1.0 eV from a metal with trapped electrons, 0.2 ± 0.1 from a hydride's metal and 0.1 ± 0.2 from an O beside a vacancy. Beside a charged defect that was alone, with no free carriers, the shifts would be roughly 0.2 eV higher for each positive charge and lower for each negative one, which can be 100% of them, and that isn't added. The few drawn atoms leave the zero of the shifts with a hole unsure by about 0.04 eV, or 8% of a shift of 0.5 eV. In five defects' cells, a cutoff of 600 eV or four k-points moved r²SCAN's shifts by at most 0.01 eV, or 2% of their mean size. Between gases, such shifts were within about 5% of those of PySCF with all electrons, though each metal had only two or three gases. No larger cell was tried, and no second code has repeated a film.", "lab_check": "Against hydroxyls' measured O 1s shifts in eight crystalline hydroxides and oxyhydroxides, r²SCAN's were 14% (0.16 eV) off on average, mostly too small, which passes our bar of 25%. LAK's and HSE06's were 12% off. In amorphous InGaZnO₄, ZnGa₂O₄ and ZnAl₂O₄, seven separations of O 1s from a metal's line, less the same in that metal's own oxide, were 92% (0.23 eV) off in r²SCAN, which misses that bar, though the sources themselves scatter by 0.1 to 0.3 eV. The shifts of metal–metal bonds in GaSe and InSe had the right sign and were 33% too small, but are too few for a test. No shift at a vacancy or a hydride was checked.", "series": "XPS shifts: added H atoms in amorphous In–Zn oxide (In:Zn = 1:3)", "cell": {"name": "cell 3, site 102", "atoms_with_no_defect": "In18 Zn54 O81", "side_Å": 12.39, "film's_density_g/cm³": 6.03}, "charge": "−1", "hydrogen_is": "H on metal", "atoms_within_4_Å_of_the_defect_or_described_below,_by_their_numbers_in_this_cell,_xyz_in_Å": "H 153: 0.00 0.00 0.00; Zn 67: -1.13 0.15 1.27; Zn 40: 1.05 1.40 -0.16; O 89: 0.82 0.56 2.46; In 2: 0.40 0.15 -2.64; O 127: -1.66 2.03 0.64; O 149: 2.65 0.23 -0.48; Zn 37: 1.20 -2.42 -0.50; O 119: 0.30 2.09 -1.85; O 93: -2.49 -1.28 0.61; O 96: 0.11 -1.82 -2.21; Zn 23: 2.45 -0.17 1.48; Zn 54: -1.64 2.09 -1.36; O 102: -1.94 0.45 -2.35; O 145: 1.93 -2.03 1.38; Zn 32: -2.99 -0.77 -1.15; O 76: 1.88 2.84 0.83; Zn 19: -1.65 -3.11 0.58; O 97: -2.21 0.28 2.93; O 91: 0.04 -3.77 0.13; In 7: 0.98 2.62 2.79", "about_this_form": ["This form came from a search for H on metal, which usually isn't the lowest at this charge: in r²SCAN a hydroxyl beside a metal–metal bond is often lower."], "atoms": [{"line": "O 1s of atom 96", "is": "the most changed O within 4 Å", "neighbours_(and_how_many_O_each_metal_has)": "Zn at 2.03 Å (5 O), In at 2.04 Å (5 O), Zn at 2.05 Å (4 O), Zn at 2.11 Å (4 O)", "from_the_defect_Å": 2.87, "in_the_perfect_film": "Zn at 1.97 Å (4 O), Zn at 1.98 Å (5 O), In at 2.05 Å (6 O), Zn at 2.16 Å (5 O)", "moved_from_there_Å": 0.15, "initial-state_shift_in_r²SCAN_eV": 0.23, "of_which_the_change_from_the_perfect_film_eV": 0.41, "shift_with_the_hole_eV": {"r²SCAN": 0.12, "LAK": 0.11, "HSE06": 0.15}}, {"line": "Zn 2p of atom 67", "is": "the nearest metal to an H on metal", "neighbours": "O at 1.98, 2.06, 2.08 and 2.32 Å; H at 1.71 Å; nearest metal Zn at 2.82 Å", "from_the_defect_Å": 1.71, "in_the_perfect_film": "O at 2.03, 2.06, 2.08, 2.14 and 2.24 Å; nearest metal Zn at 2.80 Å", "moved_from_there_Å": 0.1, "initial-state_shift_in_r²SCAN_eV": 0.42, "of_which_the_change_from_the_perfect_film_eV": 0.39, "shift_with_the_hole_eV": {"r²SCAN": 0.13, "LAK": 0.1, "HSE06": 0.13}}], "other_atoms_within_4_Å": {"columns": "the atom (and its neighbours), its distance from the defect in Å, its initial-state shift in r²SCAN, and the change in that from the perfect film, in eV", "rows": ["Zn 40 (3 O and 1 H, was 4 O) 1.76 0.70 0.39", "O 89 (InZn3) 2.65 0.31 0.06", "In 2 (5 O, was 6 O) 2.67 0.11 0.13", "O 127 (InZn3) 2.70 -0.08 -0.20", "O 149 (Zn4, was InZn4) 2.71 -0.30 -0.25", "Zn 37 (4 O, was 5 O) 2.74 -0.25 0.43", "O 119 (InZn3) 2.81 0.05 -0.05", "O 93 (Zn4) 2.86 -0.10 -0.07", "Zn 23 (4 O) 2.87 -0.07 -0.21", "Zn 54 (4 O) 2.99 0.12 -0.12", "O 102 (In2Zn2) 3.09 0.41 0.19", "O 145 (Zn4) 3.13 0.02 0.34", "Zn 32 (4 O) 3.29 -0.24 0.07", "O 76 (In2Zn2) 3.51 0.20 -0.25", "Zn 19 (4 O) 3.57 -0.48 0.04", "O 97 (Zn4) 3.68 -0.18 -0.11", "O 91 (Zn4) 3.77 -0.64 0.05", "In 7 (5 O) 3.95 0.21 -0.09"]}, "initial-state_shifts_in_r²SCAN_of_the_cell's_81_O": {"mean_change_from_the_perfect_film_of_the_11_within_4_Å_eV": 0.01, "greatest_eV": {"here": 0.56, "at_the_same_sites_in_the_perfect_film": 0.59}, "number_over_+0.8_eV": {"here": 0, "at_the_same_sites_in_the_perfect_film": 0}}, "rough_addition_to_the_shifts_beside_the_defect_if_it_were_alone,_with_no_background_or_free_carriers,_as_a_point_charge_in_the_film's_calculated_static_permittivity_eV": -0.2, "mean_seconds_for_one_hole_on_16_vCPUs,_with_the_last_two_starting_from_r²SCAN's_orbitals": {"the start in PBEsol": 188, "r²SCAN": 304, "LAK": 458, "HSE06": 1852}, "run_times": ["r²SCAN ground state, with core levels and field gradients, in VASP, 2 runs (153 to 154 atoms): 362 to 384 s each on 16 vCPUs (AMD EPYC, Intel Xeon).", "single points with a core hole in r²SCAN, then LAK, then HSE06, in VASP, 2 runs (154 atoms): 2,685 to 2,924 s each on 16 vCPUs (AMD EPYC, Intel Xeon).", "LAK ground state, with core levels and field gradients, in VASP (154 atoms): 417 s on 16 vCPUs (Intel Xeon).", "HSE06 ground state, with core levels and field gradients, in VASP (154 atoms): 2,716 s on 16 vCPUs (AMD EPYC)."]}